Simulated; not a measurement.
{"formula": "Cd4SeS3", "space_group": "Pmn2_1", "property": "point defect", "of": {"defect": "Ho on Cd's site", "site": ["Cd", "2a", 0, 0.163, 0]}, "method": {"name": "r²SCAN+rVV10 supercell at one k-point, searched from several starting structures in PBEsol, corrected for its size, and set against HSE06's band edges, with the 4f electrons of Ho held in the core, as many as Ho³⁺ has", "program": "VASP 6.6.1, with our DFT code for the band edges and the permittivity, and pydefect 0.10.1 for the correction", "known_error": "This sort of defect wasn't checked systematically, but donors' levels deeper than 0.1 eV were 0.4 eV from measured ones on average, and anion vacancies' 0.6 eV; any level at which the 4f shell of Ho gains or loses an electron is missing, and so is any charge that needs one; formation energies were 0.5 eV off for Schottky and Frenkel pairs, nearly all in halides, and a like calculation of neutral oxygen vacancies was 0.8 eV off."}, "notes": ["Charges from +1 to −1 were calculated, in a supercell of 48 atoms whose images lie 9.9 Å apart. There, at one mean-value k-point, away from Γ, VASP relaxed 13 defect structures with PBEsol, and then, with r²SCAN+rVV10, the best at each charge that the defect held. A relaxation stops, often at its first step in the second functional, once it is predicted to gain under 4 meV more in the first or 8 meV in the second, and that gain is counted. One that runs out of steps may have up to 50 meV left. The size correction (after Kumagai and Oba) uses a static permittivity of 8.8 to 9.4 by axis. Of three sites it is on the one that is lowest at a charge of +1, by 0.04 and 0.04 eV in PBEsol. Its other charges were started only there, and on another site its levels may differ.", "Only the nearest neighbours are listed, so longer bonds may be left out.", "The remaining notes are on the crystal's structure and ground state.", "The gap in r²SCAN+rVV10 is typically 20 to 30% too narrow, by our tests."], "caution": "Some of these results are doubtful; see the notes after them.", "values": {"host_band_gap_eV": 2.04, "stable_charges": [1, 0], "transition_levels": [{"charges": "+1/0", "above_valence_band_eV": 2.02, "below_conduction_band_eV": 0.03, "kind": "shallow donor"}], "formation_energy_with_fermi_level_at_valence_band_top_eV": {"+1": -0.69, "0": 1.33}, "formation_energy_with_fermi_level_in_mid_gap_eV": 0.34, "growth_for_these_energies": {"favours_the_defect": "most", "chemical_potentials_from_elements_at_0_K_eV": {"Ho": -3.73, "Cd": 0.0}, "in_equilibrium_with": ["elemental Cd", "solid CdS from the Materials Project", "solid Ho₂S₃ from the Materials Project"]}}, "structure": {"cell": {"a": 8.371, "b": 7.25, "c": 6.812}, "sites": [["Cd", "2a", 0, 0.163, 0], ["Cd", "2a", 0, 0.8217, 0.4838], ["Cd", "4b", 0.2439, 0.6624, 0.9828], ["Se", "2a", 0, 0.1649, 0.6116], ["S", "2a", 0, 0.8295, 0.1113], ["S", "4b", 0.2491, 0.3342, 0.1104]], "relaxed_in": "r²SCAN+rVV10", "starting_structure": "a calculated one from the Alexandria database"}, "ground_state": {"method": "r²SCAN+rVV10", "program": "our DFT code", "energy_above_hull_meV_per_atom": 2, "magnetic_order": "none"}, "notes_on_the_results": {"notes": ["Aligned by the mean electrostatic potential, HSE06's valence-band top lies 0.34 eV below r²SCAN+rVV10's, and its conduction-band bottom 0.26 eV above r²SCAN+rVV10's, whose gap is 1.45 eV with the supercell's settings. Unless it is said below, a deep level stays put while those edges move, so its depth changes by that edge's shift.", "The level (+1/0) is shallow: no deeper state of its electron was found by a search that began in PBEsol, and a hydrogen-like model with a calculated band mass of 0.15 free-electron masses binds it by roughly 0.025 eV.", "At a charge of +1, it has 3 S at 2.59 Å and 1 Se at 2.72 Å, where Cd had 3 S at 2.54 Å and 1 Se at 2.65 Å.", "These energies put the crystal 2 meV per atom above its competing phases of other formulas, which is within the functional's error, so it is taken as level with them, which narrows the chemical potentials' range or fixes them.", "The 4f electrons of Ho are held in the core, so any band edge, level or trapping that they would bring is left out. At a charge of −1 the extra electrons spread widely from each of the search's usual starting structures that settled in PBEsol, whose conduction band lies too low. So four distorted starting structures were relaxed again at a k-point where that band lies 0.62 eV higher. The lowest structure that kept those electrons localised was relaxed in r²SCAN+rVV10 at the usual k-point, and kept them there too.", "With the Fermi level at the valence-band top, the formation energy is 4.75 eV at a charge of −1. By these runs that charge is never stable, and in a larger cell the defect may not keep it.", "With the Fermi level less than 0.69 eV above the valence-band top its energy is below zero, so it would form until it had pushed the Fermi level back."]}, "run_times": {"this_property": ["Our DFT code, r²SCAN single point, 2 runs (16 atoms): 15 s (24 k-points) and 40 s (96 k-points) on 4 vCPUs (AMD EPYC).", "Our DFT code, r²SCAN single point with band energies (16 atoms, 24 k-points, bands at 72 k-points): 18 s on 16 vCPUs (AMD EPYC).", "Our DFT code, r²SCAN single point with band energies (16 atoms, 24 k-points, bands at 5 k-points): 21 s on 4 vCPUs (AMD EPYC).", "Our DFT code, HSE06 single point (16 atoms, 36 k-points): 2.8 min on 16 vCPUs (AMD EPYC).", "Our DFT code, r²SCAN single point with band energies (16 atoms, 54 k-points, bands at 4 k-points): 33 s on 4 vCPUs (Intel Xeon Platinum 8259CL).", "Our DFT code, r²SCAN DFPT Γ-point phonons, permittivity and Born charges with their ground state (16 atoms, 36 k-points, 100-point k-mesh for the density and further k-points of its own for the field's response): 7.2 min on 4 vCPUs (Intel Xeon 6975P-C).", "pydefect, finite-size charge corrections, 13 runs: 2 to 3 s each on 4 vCPUs, summing to 31 s.", "Its runs, timed or not, include those on the perfect crystal, and any on an element, but not those behind its hull of competing phases."]}}